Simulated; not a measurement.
{"formula": "Sr2CuO2F", "space_group": "R-3m", "property": "band gap under pressure", "method": {"name": "r²SCAN, from cells of slightly less and more volume with the shape and atoms relaxed, at 0 K", "program": "dft", "known_error": "In our tests of r²SCAN on nine mostly stiff crystals without moments, the gap's dE/d ln V was on average 1.0 eV from the measured one and its dE/dP 7 meV per GPa, though a soft crystal's error per GPa can be many times that."}, "notes": ["The remaining notes are on the crystal's structure and ground state.", "r²SCAN binds monovalent Cu in oxides too weakly against divalent Cu and the metal, by about 0.1 eV for each Cu atom in our test against measurement. So it makes Cu₂O unstable against CuO and Cu, though the real one is stable.", "r²SCAN puts Cu's and Ag's filled d levels too high, so such a compound's gap is typically 0.8 to 1.5 eV too narrow, and can close."], "structure": {"cell": {"a": 3.944, "c": 24.417}, "sites": [["Sr", "6c", 0, 0, 0.2318], ["Cu", "3a", 0, 0, 0], ["O", "6c", 0, 0, 0.0736], ["F", "3b", 0, 0, 0.5]], "relaxed_in": "r²SCAN", "starting_structure": "a calculated one from the Open Quantum Materials Database"}, "values": {"gap_slope_with_pressure_meV_per_GPa": 70.3, "gap_slope_with_log_volume_eV": -4.03, "least_direct_gap_slope_with_log_volume_eV": -4.53, "hydrostatic_bulk_modulus_GPa": 57.3}, "ground_state": {"method": "r²SCAN", "program": "dft", "energy_above_hull_meV_per_atom": 92, "band_gap_eV": 2.51, "magnetic_order": "none"}, "notes_on_the_results": {"notes": ["With 2% less and more volume (steps of 0.02 in ln V), and the shape and atoms relaxed, the pressure changes by +1.19 and −1.10 GPa, which is a bulk modulus of 57.3 GPa. Each 1% of volume changes a by 0.18% and c by 0.65%.", "The r²SCAN gap changes by +82 meV when squeezed and by −79 meV when stretched, so dE/d ln V is −4.03 eV and dE/dP is 70.3 meV per GPa.", "The least direct gap changes by +93 meV when squeezed and by −88 meV when stretched, so its dE/d ln V is −4.53 eV and its dE/dP is 79.2 meV per GPa."]}, "run_times": {"this_property": ["r²SCAN relaxation in a fixed cell, 7 runs (6 atoms, 432 k-points): from 10 s (1 step) to 18 s (4 steps) on 4 vCPUs (AMD EPYC), summing to 96 s.", "r²SCAN single point with band energies, 3 runs (6 atoms, 100 k-points): from 8 s (bands at 47 k-points) to 8 s (bands at 29 k-points) on 4 vCPUs (AMD EPYC), summing to 24 s.", "Together these used 8.0 vCPU-minutes."]}}